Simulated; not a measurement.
{"formula": "PbMnSn2Cl8", "space_group": "P-1", "property": "effective masses", "method": {"name": "r²SCAN+U+rVV10 without spin–orbit coupling or phonons, as the bare bands' conductivity masses, averaged over each edge's carriers at 300 K", "program": "The DFT code and BoltzTraP2 26.3.1", "known_error": "We have no test on magnets, whose masses depend strongly on the functional and the U."}, "notes": ["A carrier's mass is the harmonic mean over directions.", "The distance to the next band is the least at one k-point, among the states within 0.1 eV of the edge.", "Spin–orbit coupling on its heavy atoms can change the masses markedly.", "The moments are held in their order, which a real crystal may have lost at 300 K. Another order, even of nearly the same energy, can halve or double a heavy mass.", "These masses can depend strongly on the U, and with the same U two codes differed by a quarter in one of our tests. Real carriers in such a crystal may hop as small polarons, which are left out.", "The remaining notes are on the crystal's structure and ground state.", "In our tests on five chlorides and bromides, the gap in r²SCAN with a U was up to 1.5 eV too narrow.", "With spin–orbit coupling a gap in r²SCAN+U+rVV10 is usually too narrow, so it needn't be nearer the real one than the gap without.", "r²SCAN+U+rVV10 can choose the wrong magnetic order, or give one to a crystal that really has none."], "caution": "The crystal's structure or ground state is in some doubt; see the notes after the results.", "values": {"electron_mass_mₑ": 1.6, "electron_masses_by_direction_mₑ": {"at 10° from [111]": 0.93, "at 2° from [01−1]": 2.0, "at 27° from [1−10]": 3.4}, "electron_density_of_states_mass_mₑ": 3.6, "effective_density_of_conduction_states_at_300_K_per_cm3": 1.7e+20, "distance_to_the_next_conduction_band_of_its_spin_eV": 0.01, "hole_mass_mₑ": 1.8, "hole_masses_by_direction_mₑ": {"at 12° from [1−10]": 1.3, "along [110]": 1.6, "at 10° from the normal to the ab plane": 4.4}, "hole_density_of_states_mass_mₑ": 2.5, "effective_density_of_valence_states_at_300_K_per_cm3": 9.9e+19, "distance_to_the_next_valence_band_of_its_spin_eV": 0.08}, "structure": {"cell": {"a": 5.966, "b": 6.658, "c": 8.444, "alpha": 88.52, "beta": 92.37, "gamma": 89.07}, "sites": [["Pb", "1a", 0, 0, 0], ["Mn", "1b", 0, 0, 0.5], ["Sn", "2i", 0.5165, 0.48, 0.2652], ["Cl", "2i", 0.2087, 0.8161, 0.2861], ["Cl", "2i", 0.2733, 0.8978, 0.7337], ["Cl", "2i", 0.2242, 0.3137, 0.4513], ["Cl", "2i", 0.2592, 0.3585, 0.0291]], "relaxed_in": "r²SCAN+U+rVV10 (U = 1.7 eV on Mn)", "starting_structure": "a calculated one from the Alexandria database"}, "ground_state": {"method": "r²SCAN+U+rVV10", "program": "dft", "energy_above_hull_meV_per_atom": 62, "magnetic_order": "antiferromagnetic"}, "notes_on_the_results": {"notes": ["The magnetic cell is twice as large as the crystal's primitive cell. That folds the bands, so the next band can be the same one, brought from another wavevector.", "The remaining notes are on the crystal's structure and ground state.", "The crystal's relaxation moved far from the starting structure."]}, "run_times": {"this_property": ["r²SCAN+U+rVV10 single point with band energies, 7 runs (24 atoms, 60 k-points, spin-polarised): from 35 s (bands at 2 k-points) to 4.5 min (bands at 320 k-points) on 16 vCPUs (Intel Xeon), summing to 16 min.", "BoltzTraP2, band interpolation and Boltzmann transport (24 atoms, 18 bands, 601 irreducible k-points): 31 s on 4 vCPUs (AMD EPYC).", "Together these used 4.3 vCPU-hours."]}}